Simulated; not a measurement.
{"formula": "Sr(XeF2)3(PF6)2", "space_group": "C2/m", "property": "band gap under pressure", "method": {"name": "r²SCAN+rVV10, from cells of slightly less and more volume with the shape and atoms relaxed, at 0 K", "program": "dft", "known_error": "In our tests of r²SCAN on nine mostly stiff crystals without moments, the gap's dE/d ln V was on average 1.0 eV from the measured one and its dE/dP 7 meV per GPa, though a soft crystal's error per GPa can be many times that."}, "notes": ["Its molecules, chains or layers are only weakly bound to one another, so the modulus, and any slope per GPa, is rough.", "The slopes leave out spin–orbit coupling, which can change them.", "The remaining notes are on the crystal's structure and ground state.", "The gap of a halide in r²SCAN+rVV10 is typically 25 to 35% too narrow, by our tests.", "With spin–orbit coupling a gap in r²SCAN+rVV10 is usually too narrow, so it needn't be nearer the real one than the gap without."], "caution": "Some of these results are doubtful; see the notes after them.", "structure": {"cell": {"a": 12.171, "b": 11.883, "c": 10.512, "beta": 99.41}, "sites": [["Sr", "4i", 0.2153, 0, 0.7217], ["P", "4e", 0.25, 0.25, 0], ["P", "4i", 0.2958, 0, 0.4048], ["Xe", "2a", 0, 0, 0], ["Xe", "2b", 0, 0.5, 0], ["Xe", "8j", 0.0551, 0.2381, 0.3324], ["F", "4i", 0.0357, 0, 0.8192], ["F", "4i", 0.1826, 0, 0.4769], ["F", "4i", 0.2147, 0, 0.2686], ["F", "4i", 0.3694, 0, 0.55], ["F", "4i", 0.4047, 0, 0.3396], ["F", "4i", 0.4183, 0, 0.8182], ["F", "8j", 0.08, 0.1508, 0.6335], ["F", "8j", 0.132, 0.2389, 0.0496], ["F", "8j", 0.1888, 0.3088, 0.8713], ["F", "8j", 0.1917, 0.32, 0.304], ["F", "8j", 0.2049, 0.3648, 0.5908], ["F", "8j", 0.2304, 0.1252, 0.9301]], "relaxed_in": "r²SCAN+rVV10", "starting_structure": "a measured one from the Crystallography Open Database"}, "values": {"gap_slope_with_pressure_meV_per_GPa": -6.5, "gap_slope_with_log_volume_eV": 0.14, "least_direct_gap_slope_with_log_volume_eV": 0.02, "hydrostatic_bulk_modulus_GPa": 21.2}, "ground_state": {"method": "r²SCAN+rVV10", "program": "dft", "energy_above_hull_meV_per_atom": 0, "band_gap_eV": 3.75, "band_gap_with_spin_orbit_eV": 3.57, "magnetic_order": "none"}, "notes_on_the_results": {"notes": ["With 2% less and more volume (steps of 0.02 in ln V), and the shape and atoms relaxed, the pressure changes by +0.47 and −0.38 GPa, which is a bulk modulus of 21.2 GPa. Each 1% of volume changes a by 0.24%, b by 0.14% and c by 0.58%, and the angles too.", "The r²SCAN+rVV10 gap changes by −3 meV when squeezed and by +2 meV when stretched, so dE/d ln V is 0.14 eV and dE/dP is −6.5 meV per GPa.", "The least direct gap changes by −1 meV when squeezed and by 0 meV when stretched, so its dE/d ln V is 0.02 eV and its dE/dP is −1.0 meV per GPa.", "Its elastic constants didn't settle whether the structure is mechanically stable, and these results are for it with its symmetry kept.", "A slope of under 1 eV in the volume is within the method's error, so even its sign is unsure.", "The remaining notes are on the crystal's structure and ground state.", "The ground state's band edges weren't searched for again with spin–orbit coupling, so its gap with that may be too wide."]}, "run_times": {"this_property": ["r²SCAN+rVV10 relaxation in a fixed cell, 9 runs (48 atoms, 60 k-points): from 28 s (1 step) to 3.1 min (6 steps) on 16 vCPUs, summing to 18 min.", "r²SCAN+rVV10 single point with band energies, 3 runs (48 atoms, 18 k-points): from 41 s to 51 s (both of those: bands at 28 k-points) on 16 vCPUs (Intel Xeon), summing to 2.3 min.", "Together these used 5.5 vCPU-hours."]}}